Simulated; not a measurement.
{"formula": "YAu4Ga2Al", "space_group": "R-3m", "property": "Bader charges", "method": {"name": "r²SCAN, with Bader's analysis of the density", "program": "our DFT code", "known_error": "In our tests on over 100 crystals, our DFT code's and VASP's mean charges of an element differed by 0.01 e in the median, and by about 0.3 e at most, in perchlorates, where our DFT code's match a calculation with all the electrons."}, "notes": ["Sites are numbered by element in the order of the structure's list, and are given only where an element's atoms differ by 0.05 e or more.", "A Bader charge is not an oxidation state: in a salt it's usually smaller, and in an alloy it also counts how the atoms share the space.", "Our own script averages the atoms' charges, and gives any maximum of the density on a bond between two like atoms of a non-metal or metalloid to those atoms.", "Electrons between the atoms, as in an electride, count as an atom's unless the density has a maximum there.", "The values leave out spin–orbit coupling."], "values": {"mean_charges_e": {"Y": 1.79, "Au": -1.13, "Ga": 0.39, "Al": 1.95}, "charges_of_unlike_sites_e": {"Au1": -0.96, "Au2": -1.31}, "mean_basin_volumes_Å3": {"Y": 15.3, "Au": 24.0, "Ga": 15.4, "Al": 6.4}}, "structure": {"cell": {"a": 4.432, "c": 26.17}, "sites": [["Y", "3a", 0, 0, 0], ["Au", "6c", 0, 0, 0.1368], ["Au", "6c", 0, 0, 0.3987], ["Ga", "6c", 0, 0, 0.2587], ["Al", "3b", 0, 0, 0.5]], "relaxed_in": "r²SCAN", "starting_structure": "a calculated one from the Alexandria database"}, "ground_state": {"method": "r²SCAN", "program": "our DFT code", "energy_above_hull_meV_per_atom": 77, "magnetic_order": "none"}, "run_times": {"this_property": ["Our DFT code, r²SCAN single point with Bader charges (8 atoms, 722 k-points): 29 s on 4 vCPUs (AMD EPYC)."]}}